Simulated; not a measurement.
{"formula": "C4H7InO5", "space_group": "Cmcm", "property": "Seebeck coefficient against doping and temperature", "of": {"carriers": "holes"}, "method": {"name": "Boltzmann equation at a constant relaxation time, on r²SCAN's bands with spin–orbit coupling and without rVV10", "program": "The DFT code and BoltzTraP2 26.3.1", "known_error": "In our only tests with gaps over 1 eV in r²SCAN, on three oxides and TiCoSb, whose gaps reach 2.2 eV, it fell short of all 14 measured coefficients, typically by a third."}, "notes": ["BoltzTraP2 interpolated the bands from 56 k-points that symmetry leaves distinct, and misses further points near the edges by about 1 meV.", "Each mass is that of one parabolic band with as many holes and the same conductivity or Seebeck coefficient.", "The values without an axis are for grains of all orientations side by side.", "While one sign of carrier conducts, the coefficient depends on how the relaxation time changes with energy, and not on its length. The second set of values has scattering in proportion to the density of states, which in doped crystals missed measurements by more, nearly always falling short, and sometimes had the wrong sign.", "The highest power factor is sought among the dopings of 10¹⁷ to 10²¹ per cm³ that give the coefficient the carriers' own sign, and leave the Fermi level within 0.5 eV of the gap.", "Doping only moves the Fermi level in the static crystal's bands, which is crude at 10²¹ per cm³. Phonon drag and polarons are left out, and whether the crystal can be so doped or so heated isn't calculated.", "The remaining notes are on the crystal's structure and ground state.", "The gap in r²SCAN+rVV10 is typically 20 to 30% too narrow, by our tests."], "structure": {"cell": {"a": 14.525, "b": 6.527, "c": 7.29}, "sites": [["In", "4a", 0, 0, 0], ["H", "4c", 0, 0.3067, 0.25], ["H", "8g", 0.1811, 0.4272, 0.25], ["H", "16h", 0.2542, 0.4045, 0.6272], ["C", "8g", 0.1355, 0.7337, 0.25], ["C", "8g", 0.2122, 0.5799, 0.25], ["O", "4c", 0, 0.1596, 0.25], ["O", "16h", 0.1056, 0.2088, 0.5955]], "relaxed_in": "r²SCAN+rVV10", "starting_structure": "a measured one from the Crystallography Open Database"}, "values": {"net_doping_per_cm3": [1e+18, 1e+19, 1e+20, 1e+21], "seebeck_coefficient_microvolt_per_K": {"300 K": [662, 464, 269, 100], "600 K": [747, 549, 351, 158], "900 K": [784, 585, 387, 189]}, "seebeck_coefficient_with_scattering_by_density_of_states_microvolt_per_K": {"300 K": [595, 398, 204, 30], "600 K": [691, 493, 296, 104], "900 K": [742, 544, 346, 150]}, "seebeck_coefficient_by_axis_microvolt_per_K": {"a": {"300 K": [650, 452, 257, 75], "600 K": [724, 526, 327, 131], "900 K": [760, 562, 363, 164]}, "b": {"300 K": [653, 455, 260, 82], "600 K": [727, 529, 330, 133], "900 K": [762, 564, 366, 166]}, "c": {"300 K": [699, 501, 309, 159], "600 K": [794, 596, 398, 204], "900 K": [820, 621, 423, 223]}}, "conductivity_over_relaxation_time_1e18_per_ohm_m_s": {"300 K": [0.0059, 0.058, 0.56, 4.0], "600 K": [0.003, 0.03, 0.29, 2.4], "900 K": [0.0019, 0.019, 0.19, 1.6]}, "conductivity_over_relaxation_time_by_axis_1e18_per_ohm_m_s": {"a": {"300 K": [0.0079, 0.079, 0.76, 4.9], "600 K": [0.0035, 0.035, 0.34, 2.5], "900 K": [0.002, 0.02, 0.19, 1.6]}, "b": {"300 K": [0.0059, 0.058, 0.56, 3.7], "600 K": [0.0026, 0.026, 0.26, 2.0], "900 K": [0.0015, 0.015, 0.15, 1.2]}, "c": {"300 K": [0.0037, 0.037, 0.37, 3.3], "600 K": [0.0028, 0.028, 0.28, 2.6], "900 K": [0.0022, 0.022, 0.21, 2.0]}}, "fermi_level_below_the_valence_band_top_eV": {"300 K": [-0.14, -0.08, -0.02, 0.06], "600 K": [-0.35, -0.23, -0.11, 0.02], "900 K": [-0.59, -0.41, -0.23, -0.04]}, "conductivity_mass_in_electron_masses": {"300 K": [4.8, 4.8, 5.0, 7.1], "600 K": [9.5, 9.5, 9.7, 12], "900 K": [15, 15, 15, 17]}, "seebeck_mass_in_electron_masses": {"300 K": [3.7, 3.7, 3.7, 3.6], "600 K": [3.6, 3.6, 3.5, 3.3], "900 K": [3.2, 3.1, 3.1, 2.9]}, "highest_power_factor_over_relaxation_time_1e10_W_per_m_K2_s": {"300 K": 5.2, "600 K": 6.2, "900 K": 5.8}, "doping_at_that_power_factor_per_cm3": {"300 K": 3e+20, "600 K": 7e+20, "900 K": 9e+20}, "seebeck_coefficient_at_that_power_factor_microvolt_per_K": {"300 K": 173, "600 K": 193, "900 K": 199}, "gap_of_these_bands_eV": 5.16}, "ground_state": {"method": "r²SCAN+rVV10", "program": "dft", "energy_above_hull_meV_per_atom": 113, "magnetic_order": "none"}, "notes_on_the_results": {"notes": ["The bands have a gap of 5.16 eV, against a gap of 5.16 eV without spin–orbit coupling.", "Within 0.3 eV of their top, the valence bands have maxima at the zone-boundary point k = (1, 0, 0) (one valley) and at the zone-boundary point k = (1, 0, 0.5) (one valley, 0.11 eV lower). Here k is in the reciprocal axes of the conventional cell. Valleys with a barrier of under 15 meV between them count as one."]}, "run_times": {"this_property": ["r²SCAN single point (34 atoms, 36 k-points): 10 s on 4 vCPUs (AMD EPYC).", "r²SCAN single point (34 atoms, 120 k-points): 11 s on 16 vCPUs (AMD EPYC).", "r²SCAN single point with band energies (34 atoms, 36 k-points, bands at 48 k-points): 8 s on 16 vCPUs (AMD EPYC).", "r²SCAN single point with band energies (34 atoms, 36 k-points, bands at 8 k-points): 14 s on 4 vCPUs (AMD EPYC).", "r²SCAN+SOC single point with band energies, 2 runs (34 atoms, 36 k-points): 23 s (bands at 28 k-points) and 36 s (bands at 64 k-points) on 16 vCPUs (AMD EPYC).", "BoltzTraP2, band interpolation and Boltzmann transport (34 atoms, 17 bands, 56 irreducible k-points): 4 s on 4 vCPUs (Intel Xeon).", "BoltzTraP2, band interpolation and search for valleys (34 atoms, 17 bands, 56 irreducible k-points): 2 s on 4 vCPUs (Intel Xeon).", "Together these used 23 vCPU-minutes."]}}